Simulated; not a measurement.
{"formula": "HfPt", "space_group": "Pm-3m", "property": "Bader charges", "method": {"name": "r²SCAN, with Bader's analysis of the density", "program": "our DFT code", "known_error": "In our tests on over 100 crystals, our DFT code's and VASP's mean charges of an element differed by 0.01 e in the median, and by about 0.3 e at most, in perchlorates, where our DFT code's match a calculation with all the electrons."}, "notes": ["A Bader charge is not an oxidation state: in a salt it's usually smaller, and in an alloy it also counts how the atoms share the space.", "Our own script averages the atoms' charges, and gives any maximum of the density on a bond between two like atoms of a non-metal or metalloid to those atoms.", "Electrons between the atoms, as in an electride, count as an atom's unless the density has a maximum there.", "The values leave out spin–orbit coupling.", "The remaining notes are on the crystal's structure and ground state.", "A real form can lie above another if it is made at high pressure or temperature. DFT can also misrank two forms, as r²SCAN puts rutile above anatase, and hcp Co above bcc."], "structure": {"cell": {"a": 3.315}, "sites": [["Hf", "1a", 0, 0, 0], ["Pt", "1b", 0.5, 0.5, 0.5]], "relaxed_in": "r²SCAN", "starting_structure": "a calculated one from the Materials Project"}, "values": {"mean_charges_e": {"Hf": 1.79, "Pt": -1.79}, "mean_basin_volumes_Å3": {"Hf": 13.0, "Pt": 23.4}}, "ground_state": {"method": "r²SCAN", "program": "our DFT code", "energy_above_hull_meV_per_atom": 212, "magnetic_order": "none"}, "notes_on_the_results": {"notes": ["The remaining notes are on the crystal's structure and ground state.", "The crystal lies 212 meV per atom above another structure of this formula, one from the Materials Project in space group Cmcm."]}, "run_times": {"this_property": ["Our DFT code, r²SCAN single point with Bader charges (2 atoms, 5,488 k-points): 7 s on 4 vCPUs (AMD EPYC)."]}}